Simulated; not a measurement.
{"formula": "TbAg2Si2", "space_group": "I4/mmm", "property": "surface energy and work function", "of": {"face": "(0 0 1)", "termination": "half a plane of Ag, with Si at 1.54 Å beneath it as cut"}, "method": {"name": "r²SCAN on a slab", "program": "our DFT code", "known_error": "In our r²SCAN tests, work functions were 0.2 eV too low on average and up to 0.7 (37 faces of 16 crystals), and five elements' mean surface energies within 21% of measurement; compounds' are untested."}, "notes": ["The surface stress is rough: in our test on one face of a metal, it went from 0.8 to 1.9 N/m with the mesh and the thickness.", "The cut leaves half of one plane on each side, and a face that ends in a whole plane can have very different values.", "The cut breaks 23.3 Ag–Si (2.58 Å), 23.3 Tb–Ag (3.38 Å) and 11.7 Ag–Ag (2.93 Å) bonds per nm², for the two new faces together.", "The slab is bare and stoichiometric. A learned potential (PET-OMat) chose its cut and starting positions, from which r²SCAN relaxed it. A reconstruction may have been missed, and no other thickness was tried.", "The remaining notes are on the crystal's structure and ground state.", "Tb is calculated as trivalent, with its 4f electrons held in the core, so their moment and levels are left out. Its PAW file is pslibrary's, regenerated with an added f projector that was set by agreement with VASP."], "structure": {"cell": {"a": 4.141, "c": 10.711}, "sites": [["Tb", "2a", 0, 0, 0], ["Ag", "4d", 0, 0.5, 0.25], ["Si", "4e", 0, 0, 0.3934]], "relaxed_in": "r²SCAN", "starting_structure": "a measured one from the Crystallography Open Database", "slab": {"atoms": 30, "thickness_A": 16.1, "surface_cell": {"a": 5.86, "b": 5.86, "gamma": 90.0}}}, "values": {"surface_energy_J_per_m2": 1.27, "work_function_eV": 3.59, "tensile_surface_stress_averaged_over_directions_N_per_m": 0.0, "outer_atoms_move_out_from_slab_middle_A": {"Ag": -0.48}}, "ground_state": {"method": "r²SCAN", "program": "our DFT code", "energy_above_hull_meV_per_atom": 0, "magnetic_order_without_4f_moments": "none"}, "notes_on_the_results": {"notes": ["Another cut of this face gives 1.33 J/m², as the mean of its two sides."]}, "run_times": {"this_property": ["The learned potential PET-OMat, first guess at the structure, which DFT may not use (5 atoms): 8 s on 4 vCPUs (Intel Xeon).", "The learned potential PET-OMat, screening and relaxations of candidate slabs, 3 runs (at most 112 atoms): from 28 s (1 face) to 2.8 min (12 faces) on 16 vCPUs (AMD EPYC), summing to 3.8 min.", "Our DFT code, r²SCAN relaxation in a fixed cell, 5 runs (cell with vacuum): from 16 s (15 atoms, 81 k-points, 4 steps) to 70 s (40 atoms, 30 k-points, 5 steps) on 16 vCPUs (AMD EPYC), summing to 3.6 min.", "Our DFT code, r²SCAN single point, 6 runs: from 25 s (10 atoms, 1,300 k-points) to 70 s (40 atoms, 63 k-points, cell with vacuum) on 16 vCPUs (AMD EPYC), summing to 4.9 min.", "Our DFT code, r²SCAN single point, 4 runs: from 54 s (5 atoms, 2,548 k-points) to 75 s (5 atoms, 2,340 k-points) on 4 vCPUs (AMD EPYC), summing to 4.4 min.", "Together these used 3.6 vCPU-hours.", "These runs were for 5 cuts of its faces together."]}}